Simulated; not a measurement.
{"formula": "YF3", "space_group": "Pnma", "property": "point defect", "of": {"defect": "Zr on Y's site"}, "method": {"name": "HSE06 supercell at one k-point, with the atoms held where r²SCAN left them after a search in PBEsol, and corrected for its size", "program": "VASP 6.6.1, with our DFT code for the band gap and the permittivities, and pydefect 0.10.1 for the correction", "known_error": "Twenty donors' levels were 0.13 eV from measured ones on average, but the eight deeper than 0.1 eV were 0.3 off and the worst 1.2."}, "notes": ["Charges from +1 to −3 were calculated, in a supercell of 96 atoms whose images lie 10.3 Å apart. There, at one mean-value k-point, away from Γ, VASP relaxed 17 defect structures with PBEsol, and then, with r²SCAN, the best at each charge that the defect held. A relaxation stops, often at its first step in the second functional, once it is predicted to gain under 4 meV more in the first or 8 meV in the second, and that gain is counted. One that runs out of steps may have up to 50 meV left. The size correction (after Kumagai and Oba) uses a static permittivity of 9.2 to 14.1 by axis.", "Where Zr has a partly filled d or f shell, its levels are less sure, since its structures and spins are r²SCAN's, and a hybrid too can misplace such a shell.", "Only the nearest neighbours are listed, so longer bonds may be left out.", "The remaining notes are on the crystal's structure and ground state.", "The gap of a halide in r²SCAN is typically 25 to 35% too narrow, by our tests."], "caution": "Some of these results are doubtful; see the notes after them.", "structure": {"cell": {"a": 6.376, "b": 6.863, "c": 4.377}, "sites": [["Y", "4c", 0.1311, 0.25, 0.062], ["F", "4c", 0.4774, 0.25, 0.9118], ["F", "8d", 0.1653, 0.5632, 0.8796]], "relaxed_in": "r²SCAN", "starting_structure": "a measured one from the Crystallography Open Database"}, "values": {"host_band_gap_eV": 10.26, "stable_charges": null, "transition_levels": [{"charges": "+1/0", "above_valence_band_eV": 7.1, "below_conduction_band_eV": 3.16}, {"charges": "0/-2", "above_valence_band_eV": null, "below_conduction_band_eV": null}, {"charges": "-2/-3", "above_valence_band_eV": 9.9, "below_conduction_band_eV": 0.35}]}, "ground_state": {"method": "r²SCAN", "program": "our DFT code", "energy_above_hull_meV_per_atom": 0, "magnetic_order": "none"}, "notes_on_the_results": {"notes": ["VASP then ran HSE06 on five of the defect's structures and on the perfect cell, with the atoms held. Those are the states that were stable in r²SCAN or might become so, and the hybrid hasn't tested any other charge. The valence-band top is the perfect cell's highest level, moved by r²SCAN's step from its k-point to the true top, and the gap of 10.3 eV is HSE06's by our DFT code.", "At a charge of −1 it was run only without spin, between two states that have spin. So a lower state there may have been missed, and the level that skips it isn't settled.", "As the Fermi level rises through the gap, the defect's charge seems to go from +1 to 0, then −2, then −3. (+1/0) lies 7.10 eV above the valence-band top and 3.16 eV below the conduction-band bottom. (0/−2) isn't settled, and came out 9.38 eV above the valence-band top and 0.88 eV below the conduction-band bottom. It takes more than one electron at once (negative U), and there the charge −1 lies 0.10 eV higher. (−2/−3) lies 9.90 eV above the valence-band top and 0.35 eV below the conduction-band bottom.", "Counting from the valence-band top, the study from r²SCAN's energies, in the same gap, has (+1/0) at 7.16 eV; (0/−2) at 9.30 eV; (−2/−3) at 9.78 eV.", "At a charge of +1, it has 9 F at 2.12 to 2.32 Å, where Y had 9 F at 2.29 to 2.50 Å. At a charge of 0, with one unpaired electron and 95% of the atoms' spin on one Zr, it has 8 F at 2.20 to 2.27 Å, where Y had 9 F at 2.29 to 2.50 Å. At a charge of −2, with one unpaired electron and 88% of the atoms' spin on one Zr, it has 6 F at 2.22 to 2.33 Å, where Y had 9 F at 2.29 to 2.50 Å, and lies 0.7 Å off the site. At a charge of −3, it has 6 F at 2.23 to 2.33 Å, where Y had 9 F at 2.29 to 2.50 Å, and lies 0.8 Å off the site, and one F atom has moved 0.8 Å away from the defect's site.", "In the study in r²SCAN, the last electron at a charge of −3 is bound hardly more deeply, if at all, than one that traps itself in the perfect crystal, which gains 1.33 eV with its self-interaction avoided. So it may belong or pass to the host, and that charge may not be stable. HSE06 often makes so wide a gap too narrow, by a few tenths of an eV or, in the widest, by over 2 eV, so levels may lie further from one edge or both than is given, and one just inside the true gap may be missed."]}, "run_times": {"this_property": ["Our DFT code, r²SCAN single point (16 atoms, 48 k-points): 9 s on 4 vCPUs (Intel Xeon).", "Our DFT code, HSE06 single point with band energies (16 atoms, 45 k-points, bands at 2 k-points): 18 s on 16 vCPUs (AMD EPYC).", "Our DFT code, r²SCAN single point with band energies (16 atoms, 108 k-points, bands at 4 k-points): 12 s on 4 vCPUs (Intel Xeon).", "Our DFT code, r²SCAN DFPT Γ-point phonons, permittivity and Born charges with their ground state (16 atoms, 48 k-points): 4.9 min on 16 vCPUs (Intel Xeon).", "pydefect, finite-size charge corrections, 22 runs: 1 to 3 s each on 4 vCPUs, summing to 43 s.", "Its runs, timed or not, include those on the perfect crystal, and the semilocal search for the defect's structures."]}}